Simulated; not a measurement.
{"formula": "CsPbBr3", "space_group": "Pnma", "property": "relaxed structure and ground state", "method": {"name": "r²SCAN", "program": "VASP 6.6.1", "in_general": "The crystal is relaxed with density functional theory in VASP, a plane-wave PAW code, using r²SCAN, a meta-GGA functional, with spin. DFT starts from a learned potential's guess (PET-MAD or PET-OMat) where that lies near the starting structure, and from the starting structure too where the guess goes far. A few collinear magnetic orders are tried wherever a moment survives, and the relaxation keeps the starting symmetry unless such an order lowers it. All this is at 0 K, for perfectly ordered crystals, without zero-point energy, spin–orbit coupling, a Hubbard U or long-range dispersion forces. VASP gives the energies, forces and stresses, and our own optimiser moves the atoms and the cell, with the stress corrected for the finite cutoff.", "caveats": ["Spin–orbit coupling, which is left out, may narrow this gap. In our tests on 186 insulators with lead, pooled over methods from PBE and r²SCAN to hybrids and G₀W₀, it took 0.3 eV off the gap in the median, and up to 1.4."]}, "values": {"volume_Å3_per_atom": 40.55, "density_g_per_cm3": 4.75, "formation_energy_eV_per_atom": -1.499, "cohesive_energy_eV_per_atom": 2.99, "band_gap_eV": 2.42, "least_direct_gap_eV": 2.42, "magnetic_order": "none"}, "structure": {"cell": {"a": 8.457, "b": 11.81, "c": 8.12}, "sites": [["Cs", "4c", 0.062, 0.25, 0.4813], ["Pb", "4a", 0, 0, 0], ["Br", "4c", 0.4919, 0.25, 0.5677], ["Br", "8d", 0.2025, 0.5353, 0.699]], "relaxed_in": "r²SCAN", "starting_structure": "a measured one from the Crystallography Open Database", "before_relaxation": {"space_group": "Pnma", "cell": {"a": 8.244, "b": 11.735, "c": 8.198}, "sites": [["Cs", "4c", 0.031, 0.25, 0.493], ["Pb", "4a", 0, 0, 0], ["Br", "4c", 0.4963, 0.25, 0.5455], ["Br", "8d", 0.2065, 0.5239, 0.7061]]}}, "measured": ["Measured at an unlisted temperature: a = 8.244 Å, b = 11.735 Å and c = 8.198 Å (Stoumpos et al., Crystal Growth & Design, 2013; COD 4510745). The relaxed volume is 2.3% larger. In the measured cell, the relaxed fractional coordinates put every atom within 0.28 Å of its measured place."], "notes_on_the_results": {"notes": ["Relaxed CsPbBr₃: space group Pnma, 20 atoms in the primitive cell, 40.55 Å³ per atom, 4.75 g/cm³", "Neighbours: Cs has 9 Br (8 at 3.68 to 3.99 and 1 at 4.50 Å) [1 more Br at 4.87 Å]. Pb has 6 Br (2 at 3.00, 2 at 3.01 and 2 at 3.02 Å) [PbBr₆ octahedron]. Br1 has 2 Pb at 3.00 Å (159° apart) and 3 Cs (1 at 3.70, 1 at 3.71 and 1 at 4.50 Å). Br2 has 2 Pb at 3.01 and 3.02 Å (153° apart) and 3 Cs (1 at 3.68, 1 at 3.96 and 1 at 3.99 Å).", "DFT ends in this structure both from the starting structure and from a learned potential's guess.", "Formation energy: −1.499 eV per atom, from bcc Cs (space group Im-3m), fcc Pb (space group Fm-3m) and solid Br₂ (space group Cmce).", "Magnetism: no moments survive from a start with parallel spins.", "Band gap (r²SCAN): 2.42 eV, direct, at Γ. Spin–orbit coupling, which is left out, may narrow this gap. In our tests on 186 insulators with lead, pooled over methods from PBE and r²SCAN to hybrids and G₀W₀, it took 0.3 eV off the gap in the median, and up to 1.4."]}, "run_times": {"this_calculation": ["VASP, r²SCAN single point, 2 runs (20 atoms, 8 k-points, spin-polarised, light settings): 9.3 to 10 min each on 4 vCPUs (AMD EPYC).", "The learned potential PET-OMat, finite-difference Hessian to precondition DFT's relaxation, 3 runs (20 atoms): 9 to 10 s each on 4 vCPUs (AMD EPYC), summing to 29 s.", "VASP, r²SCAN relaxation, 3 runs (20 atoms): from 5.9 min (24 k-points, 3 steps) to 11 min (4 k-points, 6 steps) on 16 vCPUs (AMD EPYC), summing to 26 min.", "VASP, r²SCAN single point with band energies (20 atoms, 18 k-points, bands at 51 k-points): 8.4 min on 16 vCPUs (AMD EPYC).", "Together these used 10 vCPU-hours."]}}